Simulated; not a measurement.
{"material": "amorphous Si₃₁Al₂₉B₂₉La₁₁ oxynitride with 48% N", "nominal_atomic_percent": {"Al": 12.42, "B": 12.42, "La": 4.71, "N": 27.44, "O": 29.73, "Si": 13.28}, "how_its_cells_were_made": "The learned potential PET-MAD-S 1.6 cooled 6 melts of about 99 atoms (starting temperature 3500 to 4200 K) at 95 to 120 K/ps, with its pressure corrected to DFT's, to 45% of their starting temperature, and then to 300 K in a few ps. VASP, in r²SCAN+rVV10 without spin, then relaxed each glass's atoms and volume at 0 K. Springs kept the hot anions from pairing. So fast a quench leaves more disorder than a real glass has, and the composition may really crystallise or unmix.", "caution": "Some of these results are doubtful; see the notes after them.", "cell": "Number 5 of 6. One cell's values scatter about the glass's.", "atoms_in_the_cell": {"Al": 12, "B": 12, "La": 5, "N": 27, "O": 29, "Si": 13}, "structure": {"method": "A learned potential's quench, last relaxed in r²SCAN+rVV10 by our DFT code.", "cubic_cell_side_angstrom": 10.461, "positions_angstrom": {"Al": [[1.38, 1.4, 9.05], [4.71, 6.89, 6.65], [7.12, 4.5, 7.32], [8.78, 6.61, 6.06], [8.28, 9.78, 5.29], [9.13, 1.28, 3.48], [4.18, 9.29, 0.89], [0.03, 3.56, 3.49], [10.28, 10.1, 7.71], [1.22, 0.85, 2.49], [4.89, 4.83, 9.51], [9.53, 5.17, 8.66]], "B": [[8.57, 8.58, 9.71], [6.58, 5.25, 4.91], [2.05, 2.43, 5.21], [8.06, 0.22, 8.53], [2.57, 1.51, 6.71], [5.83, 9.41, 6.73], [6.02, 3.32, 3.2], [8.98, 2.39, 8.66], [0.02, 9.82, 0.31], [1.76, 8.51, 1.85], [8.26, 3.72, 5.11], [0.38, 0.44, 5.3]], "La": [[9.5, 7.32, 3.24], [6.31, 8.84, 3.35], [5.57, 1.91, 6.68], [6.35, 2.18, 10.46], [3.73, 4.61, 4.72]], "N": [[7.77, 1.5, 8.46], [3.45, 9.27, 9.61], [2.82, 1.07, 8.05], [7.48, 6.68, 2.14], [3.28, 2.58, 6.01], [1.4, 2.52, 10.42], [6.06, 8.12, 7.13], [9.77, 10.38, 6.02], [9.69, 8.53, 0.19], [5.22, 2.3, 3.67], [1.08, 7.24, 1.63], [7.4, 7.76, 9.79], [3.07, 8.72, 2.35], [1.28, 8.94, 7.4], [5.75, 5.42, 6.06], [10.36, 2.19, 2.23], [8.04, 10.27, 3.51], [2.77, 6.65, 6.89], [1.52, 7.19, 9.45], [1.51, 1.21, 5.76], [3.03, 4.79, 9.18], [5.93, 5.47, 0.55], [5.95, 4.78, 3.62], [8.1, 5.22, 4.97], [8.11, 6.13, 7.74], [8.67, 9.48, 8.56], [9.08, 2.89, 4.38]], "O": [[0.3, 0.35, 3.89], [5.33, 0.68, 9.11], [4.22, 3.22, 0.21], [8.13, 7.99, 5.11], [5.55, 8.22, 1.11], [4.23, 10.19, 4.12], [1.03, 9.71, 1.5], [1.97, 8.53, 4.84], [4.99, 0.28, 1.67], [4.57, 10.0, 6.99], [9.81, 5.78, 10.3], [0.63, 5.2, 7.9], [2.25, 4.64, 1.34], [0.06, 7.02, 5.74], [6.92, 3.43, 2.07], [9.78, 0.55, 0.44], [0.16, 5.2, 2.86], [4.49, 7.75, 4.8], [7.31, 3.2, 6.01], [6.69, 10.22, 6.03], [10.26, 1.54, 8.3], [1.56, 3.37, 4.37], [0.92, 10.02, 9.56], [5.97, 3.72, 8.51], [9.04, 2.81, 10.17], [2.58, 6.09, 3.53], [2.81, 1.41, 2.66], [8.8, 3.68, 8.04], [5.38, 6.3, 8.56]], "Si": [[6.79, 7.15, 8.29], [4.32, 1.02, 3.02], [10.26, 2.16, 0.57], [1.64, 5.74, 2.32], [3.38, 8.7, 4.06], [4.03, 10.43, 8.52], [0.23, 7.1, 0.09], [6.6, 7.06, 0.66], [2.04, 5.87, 8.33], [1.94, 8.74, 8.95], [6.65, 5.15, 2.07], [1.5, 7.73, 6.22], [2.66, 3.73, 0.03]]}}, "density": {"method": "The volume that VASP's r²SCAN+rVV10 gave after the learned potential's quench.", "known_error": "It was 4% from the measured density (root mean square) in 45 oxide glasses and dense films.", "g_per_cm3": 3.42}, "thermal_conductivity": {"method": "Calculated by the harmonic theory of Allen and Feldman, in r²SCAN+rVV10 without spin, by our plane-wave PAW DFT code. That relaxed the cell's atoms again at its volume, to 0.003 eV/Å, and found its force constants by perturbation theory, at 500 eV and Γ. They were interpolated to 4×4×4 wavevectors, with the long-ranged forces of the Born charges. A mode's diffusivity sums its couplings to the others by the heat flux, and we gave that sum's delta function a Gaussian's standard deviation of 1.7 meV, which is four spacings of the lower half of the modes. The modes have Bose–Einstein statistics, and the structure is frozen at every temperature. Anharmonicity, the long free paths of sound waves, any electrons' heat and a film's interfaces are left out.", "known_error": "It usually reads low, and it failed its check on films. For about 55 bulk oxide glasses at room temperature, it gave a median 0.8 of the measured value, and 0.65 to 1.1 for eight in ten. About a quarter of those were measured as diffusivities, which we multiplied by our own heat capacities. For 19 oxide and nitride films the median was 0.8 too, but that range was 0.5 to 1.6, and it predicted the changes between one laboratory's films no better than assuming none. In–Zn and In–Ga–Zn oxides read 0.45 to 0.75, and no oxide of Hf or Zr could be checked. Other temperatures are nearly unchecked, and the cold values can be much lower still, as Si₃N₄'s was at 100 K.", "at_300_k_w_per_m_k": 0.92, "along_x_y_and_z_at_300_k_w_per_m_k": [0.88, 0.956, 0.925], "by_temperature_w_per_m_k": {"100 K": 0.38, "150 K": 0.578, "200 K": 0.727, "250 K": 0.838, "300 K": 0.92, "400 K": 1.03, "500 K": 1.1, "600 K": 1.14}}, "dielectric_response": {"method": "Perturbation theory in r²SCAN+rVV10 by our DFT code, on a shifted 2×2×2 mesh, with the ions' part from the harmonic modes at Γ. One soft mode can dominate that part in a cell.", "known_error": "These weren't themselves checked against measurements. In 356 oxide cells both constants were a median 2% above those of a method in VASP, whose static constant erred by about 25% against measured oxides. That one was 1.6 to 1.8 times too high for five of nine films with much La or Zr, and only 0.4 to 0.6 of the four highest measured constants, those of Nb₂O₅, SrTa₂O₆, LaLuO₃ and a bismuth borate.", "electronic_dielectric_constant": 3.52, "static_dielectric_constant": 9.97, "mean_born_charges_e": {"Al": 2.8, "B": 2.12, "La": 4.01, "N": -2.31, "O": -2.02, "Si": 3.23}}, "notes_on_the_results": {"caution": ["In this cell, as last relaxed in r²SCAN+rVV10 by our DFT code, boron has only two neighbours within 2 Å at 1 of 12 sites. The learned potential's fast quench often leaves such atoms, which a real glass needn't have. In r²SCAN+rVV10, cells with them typically have a harmonic mode at 1,800 to 2,100 cm⁻¹, which cells without them lack."]}, "run_times": ["r²SCAN+rVV10 relaxation, perturbation theory with a field and Allen–Feldman sums in our DFT code (98 atoms): 333 s on 16 vCPUs (AMD EPYC)."]}